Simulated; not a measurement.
{"formula": "Rb2SnO2", "space_group": "P2_12_12_1", "property": "Seebeck coefficient against doping and temperature", "of": {"carriers": "electrons"}, "method": {"name": "Boltzmann equation at a constant relaxation time, on r²SCAN's bands with spin–orbit coupling", "program": "The DFT code and BoltzTraP2 26.3.1", "known_error": "In our only tests with gaps over 1 eV in r²SCAN, on three oxides and TiCoSb, whose gaps reach 2.2 eV, it fell short of all 14 measured coefficients, typically by a third. Our checks add no k-points between the lines that a note describes, so a value can occasionally be off by several times what they show, above all where many bands cross near an edge, as in a supercell."}, "notes": ["Each mass is that of one parabolic band with as many electrons and the same conductivity or Seebeck coefficient.", "The values without an axis are for grains of all orientations side by side.", "While one sign of carrier conducts, the coefficient depends on how the relaxation time changes with energy, and not on its length. The second set of values has scattering in proportion to the density of states, which in doped crystals missed measurements by more, nearly always falling short, and sometimes had the wrong sign.", "The highest power factor is sought among the dopings of 10¹⁷ to 10²¹ per cm³ that give the coefficient the carriers' own sign, and leave the Fermi level within 0.5 eV of the gap.", "Doping only moves the Fermi level in the static crystal's bands, which is crude at 10²¹ per cm³. Phonon drag and polarons are left out, and whether the crystal can be so doped or so heated isn't calculated.", "The remaining notes are on the crystal's structure and ground state.", "The gap in r²SCAN is typically 20 to 30% too narrow, by our tests."], "structure": {"cell": {"a": 5.776, "b": 7.503, "c": 11.277}, "sites": [["Rb", "4a", -0.0092, 0.107, 0.417], ["Rb", "4a", -0.0055, 0.6443, 0.7615], ["Sn", "4a", -0.0056, 0.6105, 0.4421], ["O", "4a", -0.0171, 0.4169, 0.564], ["O", "4a", 0.1527, 0.8028, 0.5475]], "relaxed_in": "r²SCAN", "starting_structure": "a measured one from the Crystallography Open Database"}, "values": {"net_doping_per_cm3": [1e+18, 1e+19, 1e+20, 1e+21], "seebeck_coefficient_microvolt_per_K": {"300 K": [-569, -373, -194, -78], "600 K": [-683, -486, -292, -117], "900 K": [-730, -532, -335, -145]}, "seebeck_coefficient_with_scattering_by_density_of_states_microvolt_per_K": {"300 K": [-498, -301, -118, -54], "600 K": [-606, -409, -219, -80], "900 K": [-670, -472, -277, -106]}, "seebeck_coefficient_by_axis_microvolt_per_K": {"a": {"300 K": [-582, -386, -207, -75], "600 K": [-690, -492, -298, -116], "900 K": [-730, -532, -334, -140]}, "b": {"300 K": [-552, -356, -176, -92], "600 K": [-678, -480, -289, -124], "900 K": [-733, -535, -339, -152]}, "c": {"300 K": [null, null, null, null], "600 K": [null, null, null, null], "900 K": [null, null, null, null]}}, "conductivity_over_relaxation_time_1e18_per_ohm_m_s": {"300 K": [0.019, 0.19, 1.7, 14], "600 K": [0.015, 0.15, 1.5, 13], "900 K": [0.013, 0.13, 1.3, 11]}, "conductivity_over_relaxation_time_by_axis_1e18_per_ohm_m_s": {"a": {"300 K": [0.03, 0.3, 2.9, 26], "600 K": [0.027, 0.27, 2.6, 23], "900 K": [0.023, 0.23, 2.3, 20]}, "b": {"300 K": [0.021, 0.2, 1.8, 13], "600 K": [0.015, 0.15, 1.5, 13], "900 K": [0.013, 0.13, 1.2, 11]}, "c": {"300 K": [null, null, null, null], "600 K": [null, null, null, null], "900 K": [null, null, null, null]}}, "fermi_level_above_the_conduction_band_bottom_eV": {"300 K": [-0.1, -0.04, 0.03, 0.15], "600 K": [-0.28, -0.16, -0.03, 0.13], "900 K": [-0.48, -0.3, -0.11, 0.1]}, "conductivity_mass_in_electron_masses": {"300 K": [1.5, 1.5, 1.6, 2.0], "600 K": [1.9, 1.9, 1.9, 2.2], "900 K": [2.2, 2.2, 2.2, 2.5]}, "seebeck_mass_in_electron_masses": {"300 K": [1.8, 1.8, 2.0, 2.7], "600 K": [2.2, 2.2, 2.2, 2.2], "900 K": [2.1, 2.1, 2.1, 1.9]}, "highest_power_factor_over_relaxation_time_1e10_W_per_m_K2_s": {"300 K": 9.3, "600 K": 20, "900 K": 25}, "doping_at_that_power_factor_per_cm3": {"300 K": 6e+20, "600 K": 6e+20, "900 K": 7e+20}, "seebeck_coefficient_at_that_power_factor_microvolt_per_K": {"300 K": -101, "600 K": -160, "900 K": -179}, "gap_of_these_bands_eV": 2.54}, "ground_state": {"method": "r²SCAN", "program": "dft", "energy_above_hull_meV_per_atom": 0, "magnetic_order": "none"}, "notes_on_the_results": {"notes": ["The bands have a gap of 2.54 eV, against a gap of 2.54 eV without spin–orbit coupling.", "Within 0.3 eV of their bottom, the conduction bands have minima at Γ (one valley), at the zone-boundary point k = (0, 0, 0.5) (one valley, 0.09 eV higher) and at the zone-boundary point k = (0, 0.5, 0) (one valley, in one spin–orbit branch, 0.20 eV higher). Here k is in the reciprocal axes of the conventional cell. Valleys with a barrier of under 15 meV between them count as one. Where the coupling parts the spins, a valley that is named for a point may lie beside it. Where two bands cross, the interpolation can make the crossing look like a valley.", "The sums count the calculated bands' states within 1.2 eV of the band edges, with BoltzTraP2's limit on the Fermi function's argument (fd._FD_XMAX) set to 60. For the second set, our script finds the mean squared velocity at each energy in bins of 0.005 meV, on up to eight randomly shifted k-meshes.", "BoltzTraP2 interpolated the bands from 315 k-points that symmetry leaves distinct, and misses further points near the edges by about 1 meV. The crystal's lattice planes lie up to 11.3 Å apart, so each k-point near a band edge was put on a line of 16 across the zone, at right angles to those planes. As a check, the sums were repeated with lines of half as many, and with a Fourier series that is smoother from one line to the next, each time with other random shifts. That changes the given tables of Seebeck coefficients and conductivities by 4% or less, with a coefficient's size taken as at least 86 μV/K and at most 500. Any that it changes by over 5%, or doesn't give, is null, as is an axis's coefficient wherever its conductivity is. So is any mass or power factor that rests on one, or itself changes by over 10%, or whose best doping isn't settled."]}, "run_times": {"this_property": ["r²SCAN+SOC single point with band energies, 3 runs (20 atoms, 16 k-points): from 34 s (bands at 4 k-points) to 1.8 min (bands at 71 k-points) on 16 vCPUs (Intel Xeon), summing to 3.0 min.", "r²SCAN+SOC single point with band energies, 2 runs (20 atoms, 16 k-points, bands at 123 k-points): 5.3 to 7.9 min each on 16 vCPUs (Intel Xeon).", "BoltzTraP2, band interpolation and Boltzmann transport, 3 runs (20 atoms, 28 bands): from 17 s (174 irreducible k-points) to 46 s (315 irreducible k-points) on 4 vCPUs (Intel Xeon), summing to 83 s.", "BoltzTraP2, band interpolation and search for valleys (20 atoms, 28 bands, 75 irreducible k-points): 2 s on 4 vCPUs (AMD EPYC).", "Together these used 4.4 vCPU-hours."]}}